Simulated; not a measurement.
{"formula": "LiTb2CuO2Se2", "space_group": "P-4m2", "property": "refractive index and optical absorption", "method": {"name": "r²SCAN by independent particles, moved to HSE06's gap, without excitons, local fields, phonons or spin–orbit coupling", "program": "our DFT code", "known_error": "We have no test with 4f electrons held in the core, and in our tests on 54 other crystals with direct gaps over 1.2 eV, it missed the refractive index measured below the gap by 3% on average."}, "notes": ["The 4f electrons of Tb are held in the core, so every transition from or to them is missing, and the real crystal can absorb light below these onsets.", "The onsets share the error of HSE06's gap. In our tests on 80 compounds of Cu or Ag, HSE06 missed the measured gap by 0.35 eV on average, and was usually too narrow.", "The remaining notes are on the crystal's structure and ground state.", "Tb is calculated as trivalent, with its 4f electrons held in the core, so their moment and levels are left out. Its PAW file is pslibrary's, regenerated with an added f projector that was set by agreement with VASP.", "Tb's filled 4f level can really lie above the anions' bands, and narrow the gap greatly.", "r²SCAN puts Cu's and Ag's filled d levels too high, so such a compound's gap is typically 0.6 to 1.1 eV too narrow, and can close."], "values": {"refractive_index_at_long_wavelengths": 2.43, "electronic_permittivity": 5.9, "refractive_index_at_589_nm": 2.56, "refractive_index_at_589_nm_by_polarisation": {"across c": 2.6, "along c": 2.47}, "birefringence_at_long_wavelengths": 0.095, "birefringence_at_589_nm": 0.128, "abbe_number": 14, "onset_of_direct_absorption_at_1_per_μm_eV": 3.0, "onset_above_band_gap_eV": 0.06, "onset_of_direct_absorption_at_10_per_μm_eV": 3.91, "direct_absorption_at_589_nm_per_μm": 0, "efficiency_of_an_ideal_solar_cell_0.5_μm_thick_by_direct_absorption_percent": 4.5}, "structure": {"cell": {"a": 3.9, "c": 8.727}, "sites": [["Li", "1a", 0, 0, 0], ["Tb", "2g", 0, 0.5, 0.3717], ["Cu", "1b", 0.5, 0.5, 0], ["O", "1c", 0.5, 0.5, 0.5], ["O", "1d", 0, 0, 0.5], ["Se", "2g", 0, 0.5, 0.8226]], "relaxed_in": "r²SCAN", "starting_structure": "a calculated one from the Open Quantum Materials Database"}, "ground_state": {"method": "r²SCAN", "program": "our DFT code", "energy_above_hull_meV_per_atom": 4, "magnetic_order_without_4f_moments": "none"}, "notes_on_the_results": {"notes": ["Every transition is moved up by 0.60 eV, which makes the least direct gap 2.94 eV, as in HSE06. That is also its band gap.", "The transition across r²SCAN's least direct gap, at Γ, is weak: its Kane energy 2|p|²/m is 0.61 eV, as a mean over polarisations (0.92 across c and 0.00 along c). That is summed over the 2 transitions within about 0.03 eV of the lowest. The first transition at that point whose mean Kane energy is 1 eV or more lies 0.05 eV higher.", "Some polarisation reaches 1 per μm at 2.99 eV, and at 3.38 eV all of them do, a spread of 0.40 eV. By axis, it is first reached at 2.99 eV across c and 3.38 eV along c.", "Up to 10 eV, the mean ε₂, smoothed by 0.1 eV, has peaks of 4.9 at 4.2 eV, 7.1 at 5.4 eV, 10 at 6.8 eV and 6.9 at 8.1 eV.", "Sunlight (AM1.5G) offers 2.2 mA/cm² above the band gap of 2.94 eV, of which a film 500 nm thick on a mirror, with no reflection at its front, absorbs 1.9. With only the radiative loss of a perfect absorber with that gap, a film's efficiency would be 4.5%."]}, "run_times": {"this_property": ["Our DFT code, HSE06 single point with band energies (8 atoms, 64 k-points, bands at 1 k-point): 32 s on 16 vCPUs (Intel Xeon).", "Our DFT code, r²SCAN single point with independent-particle optics (8 atoms, 128 k-points, 82 bands, k·p interpolation between the k-points): 72 s on 4 vCPUs (Intel Xeon).", "Our DFT code, r²SCAN single point with independent-particle optics (8 atoms, 128 k-points, 1 k-point for the optics, 23 empty bands): 25 s on 4 vCPUs (Intel Xeon).", "Together these used 15 vCPU-minutes."]}}